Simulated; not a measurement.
{"formula": "Ca2Co17", "space_group": "R-3m", "property": "orbital make-up of the electronic states", "method": {"name": "r²SCAN, with Löwdin's projections of the states", "program": "our DFT code", "known_error": "In our tests on 61 crystals, our DFT code and VASP agreed within 0.05 eV on a centre and 1 point on a share nine times in ten, but another choice of orbitals often changes a share by 10 to 60% of itself, and typically moves a centre by 0.1 eV, or by 0.3 for an early metal's d and 0.7 for a metal's p."}, "notes": ["Our DFT code projects the states on free atoms' orbitals, made orthogonal by Löwdin's method, and our own script averages over energy, so counts and shares are approximate.", "A shell's centre is the mean energy of the middle 80% of its filled states, over all its element's atoms, and its marks are the means around their 10% and 90% points. Its count includes its share of the bonds, so a formally empty shell has one too.", "Energies are from the Fermi level, and states are counted down to −12 eV. A shell may have gaps between its marks, so its centre is a mean and needn't be a level. Weight in a distant band can pull a mark far out, and the centre too.", "Densities of states are of both spins, and are converged to about 5%, except beside narrow peaks and in dips. Those at the Fermi level are averaged over about 0.1 eV, so beside a steep edge they take in its tail.", "The rest of the states lies in shells that aren't named, such as most elements' outer s, or in no orbital, as between the atoms. Most metals' empty p shells aren't projected on, so their neighbours' counts and shares take in part of that weight.", "The empty d shell of Ca is projected on for the shares, and not for the counts.", "The d shell of Ca is wide enough to take in part of the neighbours' states, so its weight at the Fermi level can be too high.", "The remaining notes are on the crystal's structure and ground state.", "r²SCAN puts the magnetic metals Cr, Fe and Co too low in energy beside many of their compounds, so one that has been made can seem unstable, most of all where that element is among its competing phases.", "r²SCAN can give a metal moments that are too large, or that the real one lacks, and can choose the wrong order."], "values": {"filled_shells": {"Co 3d": {"electrons_per_atom": 7.8, "centre_eV": -2.96, "lower_mark_eV": -4.9, "upper_mark_eV": -1.1}}, "states_at_the_fermi_level_per_eV_per_atom": 0.71, "mean_states_per_eV_per_atom_in_ranges_from_the_fermi_level": {"−1.5 to 0 eV": 0.75, "−0.3 to 0 eV": 0.55, "0 to 0.3 eV": 1.07, "0 to 1.5 eV": 1.17}, "shares_at_the_fermi_level_percent": {"Co 3d": 83, "Ca 3d": 4, "the rest": 13}, "states_at_the_fermi_level_per_eV_per_atom_of_its_element": {"Ca 3d": 0.26, "Co 3d": 0.66}}, "structure": {"cell": {"a": 8.305, "c": 12.12}, "sites": [["Ca", "6c", 0, 0, 0.3455], ["Co", "6c", 0, 0, 0.0949], ["Co", "9d", 0.5, 0, 0.5], ["Co", "18f", 0.288, 0, 0], ["Co", "18h", 0.1636, 0.8364, 0.1769]], "relaxed_in": "r²SCAN", "starting_structure": "a calculated one from the Alexandria database"}, "ground_state": {"method": "r²SCAN", "program": "our DFT code", "energy_above_hull_meV_per_atom": 44, "magnetic_order": "ferromagnetic"}, "notes_on_the_results": {"notes": ["Within 1.5 eV of the Fermi level the density of states, per eV and atom and averaged over about 0.1 eV, is highest (1.50) at +0.75 eV. It stays above half of that from +0.03 to +1.33 eV. Within 1.5 eV of the Fermi level it is lowest (0.48) at the upper end of that range."]}, "run_times": {"this_property": ["Our DFT code, r²SCAN single point with density of states, 2 runs (19 atoms, 6×6×6 k-mesh, 11×11×11 k-mesh for the density of states, spin-polarised): 2.3 to 3.5 min each on 16 vCPUs (Intel Xeon).", "Of these, the runs added for the analysis of the shells (methods run: r²SCAN) used 37 vCPU-minutes.", "Of these, the runs added for the analysis of the Fermi level (methods run: r²SCAN) used 57 vCPU-minutes.", "A calculation may also rest on runs that weren't added for it."]}}